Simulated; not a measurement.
{"formula": "Rb2TeBr6", "space_group": "Fm-3m", "property": "phonon spectrum", "method": {"name": "harmonic phonons by finite displacements in r²SCAN+rVV10", "program": "Our DFT code for the forces and phonopy 4.13 for the interpolation, with our own scripts for the force constants and sums", "known_error": "In our tests of r²SCAN, 11 of 136 crystals with a measured structure had an imaginary mode, and in 7 crystals whose lowest mode was at 20i to 73i cm⁻¹, VASP's lay within 9 cm⁻¹ of it."}, "notes": ["The force constants are from frozen waves at 6 distinct wavevectors, on a superlattice that is at least 21 Å across.", "The LO–TO splitting is from Born charges and ε∞ found by perturbation theory in our DFT code with r²SCAN.", "The optical frequencies at Γ are without the shift of the longitudinal modes.", "The zone's boundary is listed only where a wave doubles the cell.", "The dispersion's lines are in the reciprocal axes of the conventional cell, and run from Γ up to the wave that doubles the primitive cell. A point with * is interpolated, which is least sure for the lowest branches, and can make a real mode imaginary. At ζ = 0 the longitudinal modes have their shift for that direction.", "A negative frequency is an imaginary one.", "The values leave out spin–orbit coupling.", "The remaining notes are on the crystal's structure and ground state.", "The gap of a halide in r²SCAN+rVV10 is typically 25 to 35% too narrow, by our tests."], "caution": "Some of these results are doubtful; see the notes after them.", "values": {"has_imaginary_modes": true, "most_imaginary_frequency_cm-1": -15, "most_imaginary_at": "Γ", "highest_frequency_cm-1": 229, "optical_frequencies_at_gamma_cm-1": [-15, -15, -15, 46, 46, 46, 48, 48, 48, 60, 60, 60, 89, 89, 89, 89, 89, 89, 154, 154, 184, 196, 196, 196], "highest_longitudinal_frequency_at_gamma_cm-1": 227, "frequencies_at_zone_boundary_cm-1": {"X": [-14, 35, 35, 39, 39, 43, 47, 47, 53, 53, 53, 62, 63, 63, 65, 76, 76, 81, 85, 85, 91, 155, 168, 176, 192, 192, 192], "L": [21, 21, 30, 30, 32, 44, 47, 47, 48, 48, 51, 56, 57, 67, 67, 79, 79, 82, 82, 85, 93, 160, 160, 177, 177, 178, 229]}, "dispersion_cm-1": {"(ζ, 0, 0)": {"ζ = 0": [-15, -15, -15, 0, 0, 0, 46, 46, 46, 48, 48, 60, 60, 60, 61, 89, 89, 89, 89, 89, 89, 154, 154, 184, 196, 196, 227], "ζ = 1/2": [-14, 23, 23, 28, 28, 36, 45, 46, 46, 48, 48, 61, 61, 61, 63, 84, 84, 84, 87, 87, 90, 154, 160, 179, 194, 194, 213], "ζ = 1": [-14, 35, 35, 39, 39, 43, 47, 47, 53, 53, 53, 62, 63, 63, 65, 76, 76, 81, 85, 85, 91, 155, 168, 176, 192, 192, 192]}, "(ζ, ζ, 0)": {"ζ = 0": [-15, -15, -15, 0, 0, 0, 46, 46, 46, 48, 48, 60, 60, 60, 61, 89, 89, 89, 89, 89, 89, 154, 154, 184, 196, 196, 227], "ζ = 1/2": [23, 26, 28, 32, 32, 44, 45, 46, 47, 49, 49, 58, 59, 62, 68, 78, 83, 84, 85, 85, 89, 159, 160, 177, 177, 193, 219], "ζ = 1": [-14, 35, 35, 39, 39, 43, 47, 47, 53, 53, 53, 62, 63, 63, 65, 76, 76, 81, 85, 85, 91, 155, 168, 176, 192, 192, 192]}, "(ζ, ζ, ζ)": {"ζ = 0": [-15, -15, -15, 0, 0, 0, 46, 46, 46, 48, 48, 60, 60, 60, 61, 89, 89, 89, 89, 89, 89, 154, 154, 184, 196, 196, 227], "ζ = 1/4*": [13, 13, 17, 18, 18, 35, 45, 46, 46, 50, 50, 56, 60, 63, 63, 84, 84, 87, 87, 87, 91, 156, 156, 181, 188, 188, 228], "ζ = 1/2": [21, 21, 30, 30, 32, 44, 47, 47, 48, 48, 51, 56, 57, 67, 67, 79, 79, 82, 82, 85, 93, 160, 160, 177, 177, 178, 229]}}, "density_of_states": {"bin_width_cm-1": 20, "percent_of_modes": [3, 15, 27, 14, 18, 0, 0, 5, 7, 7, 2, 1], "percent_imaginary": 0.8}, "mean_frequency_cm-1": null, "zero_point_energy_meV_per_atom": null, "vibrational_entropy_J_per_K_mol_atoms": null, "isochoric_heat_capacity_J_per_K_mol_atoms": null}, "structure": {"cell": {"a": 10.701}, "sites": [["Rb", "8c", 0.25, 0.25, 0.25], ["Te", "4a", 0, 0, 0], ["Br", "24e", 0.2528, 0, 0]], "relaxed_in": "r²SCAN+rVV10", "starting_structure": "a calculated one from the Materials Project"}, "ground_state": {"method": "r²SCAN+rVV10", "program": "our DFT code", "energy_above_hull_meV_per_atom": 0, "magnetic_order": "none"}, "notes_on_the_results": {"notes": ["There are imaginary modes at 3 of the 6 wavevectors that were calculated. The lowest calculated mode is 15i cm⁻¹ at Γ. It has 100% of its kinetic energy on Br. Br moves furthest. So the crystal would probably distort at 0 K, unless zero-point motion prevents it. Heat can make such a structure stable, which harmonic phonons can't show.", "The sums over the modes don't count as values, since they need every mode to be real. With every imaginary mode, which is 0.8% of all, taken as a real one of the same size, the sums over the zone give a mean frequency of 83 cm⁻¹, a zero-point energy of 15.5 meV per atom, and at 298 K an entropy of 53.6 and a heat capacity of 24.5 J/(K·mol of atoms). The lowest gap in the spectrum runs from 68 to 76 cm⁻¹."]}, "run_times": {"this_property": ["Our DFT code, r²SCAN+rVV10 single point, 5 runs (9 atoms, 4×4×4 k-mesh): 9 to 21 s each on 4 vCPUs (AMD EPYC), summing to 91 s.", "Our DFT code, r²SCAN+rVV10 single point, 18 runs: from 9 s (18 atoms, 32 k-points) to 28 s (36 atoms, 16 k-points) on 16 vCPUs (AMD EPYC), summing to 5.1 min.", "Our DFT code, r²SCAN DFPT permittivity and Born charges with their ground state (9 atoms, 4×4×4 k-mesh, further k-points of its own for the field's response): 20 s on 4 vCPUs (AMD EPYC).", "phonopy, phonon spectrum and thermal properties from given force constants (9 atoms): 2 s on 4 vCPUs (AMD EPYC).", "phonopy, phonon density of states from given force constants (9 atoms): 2 s on 4 vCPUs (AMD EPYC).", "phonopy, phonon dispersion from given force constants (9 atoms): 2 s on 4 vCPUs (AMD EPYC).", "Together these used 90 vCPU-minutes."]}}